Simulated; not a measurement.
{"formula": "Pb4Pt2Sb2O13", "space_group": "Imm2", "property": "spin–orbit splittings at the band edges", "method": {"name": "r²SCAN with spin–orbit coupling", "program": "dft", "known_error": "In our tests on 11 semiconductors with no atom heavier than tellurium, r²SCAN's split-off energies were typically 5% under the measured ones (in Carrier and Wei, arXiv:cond-mat/0403409), while its gaps are usually too narrow, and its spin splittings have had only one test against measurement (Sakano et al., arXiv:1205.3005)."}, "notes": ["The bands, and so the gap, were made self-consistent with spin–orbit coupling, with no atom moved.", "The remaining notes are on the crystal's structure and ground state.", "With spin–orbit coupling a gap in r²SCAN is usually too narrow, so it needn't be nearer the real one than the gap without."], "caution": "The crystal's structure or ground state is in some doubt; see the notes after the results.", "values": {"r²SCAN_gap_without_the_coupling_eV": 0.51, "r²SCAN_gap_with_the_coupling_eV": 0.39, "valence_top_at": "Γ", "conduction_bottom_at": "Γ", "valence_spin_splitting_meV": 0, "valence_spin_splitting_coefficient_α_eV_Å": "under 0.05", "conduction_spin_splitting_meV": 0, "conduction_spin_splitting_coefficient_α_eV_Å": "under 0.05"}, "structure": {"cell": {"a": 7.415, "b": 7.461, "c": 10.4}, "sites": [["Pb", "4c", 0.2531, 0, 0], ["Pb", "4d", 0, 0.254, 0.257], ["Pt", "4c", 0.2517, 0, 0.5009], ["Sb", "4d", 0, 0.2505, 0.7508], ["O", "2a", 0, 0, 0.1266], ["O", "2a", 0, 0, 0.4198], ["O", "2a", 0, 0, 0.8216], ["O", "2b", 0, 0.5, 0.0798], ["O", "2b", 0, 0.5, 0.6822], ["O", "8e", 0.1947, 0.3013, 0.8765], ["O", "8e", 0.1988, 0.2021, 0.6265]], "relaxed_in": "r²SCAN", "starting_structure": "a guess, made by putting other elements into another crystal's structure, and relaxing or resizing it with learned potentials"}, "ground_state": {"method": "r²SCAN", "program": "dft", "energy_above_hull_meV_per_atom": 0, "magnetic_order": "none"}, "notes_on_the_results": {"notes": ["Without the coupling, the conduction edge at Γ has three levels within 1.00 eV. With it, the second pair of levels there lies 706 meV higher than the first, and the third 1.17 eV higher. The closest fit to one threefold level has a split-off energy of 529 meV. That doesn't count as a value, since levels so far apart may be unrelated, and fit by chance.", "Without the coupling, the valence edge isn't a threefold level that lies clear of the other bands, so it gets no split-off energy.", "Spins at the valence edge: the band's two branches lie within 1 meV of each other. Near Γ they have no splitting that is linear in k, or one with a coefficient under 0.05 eV Å. The fit gives about 0.037, which is too small to be resolved here.", "Spins at the conduction edge: the band's two branches lie within 1 meV of each other. Near Γ they have no splitting that is linear in k, or one with a coefficient under 0.05 eV Å. The fit gives about 0.041, which is too small to be resolved here.", "The remaining notes are on the crystal's structure and ground state.", "In our tests on compounds of Rh, Ir, Pd, Pt or Au with oxygen or a halogen, so narrow a gap in r²SCAN was typically 45 to 65% narrower than HSE06's, which may itself be too wide."]}, "run_times": {"this_property": ["r²SCAN+SOC single point with band energies (21 atoms, 4×4×4 k-mesh, with a search for the band edges over many further k-points): 1.8 min on 16 vCPUs (Intel Xeon)."]}}